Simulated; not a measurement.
{"property": "energy of a planar fault", "host": "Ir", "host_structure": "fcc", "fault": "coherent twin boundary on (1 1 1)", "series": ["The coherent twin boundary on (1 1 1) in fcc crystals", "Planar faults in fcc Ir"], "definition": "The energy is the excess over the perfect crystal, for each unit of the fault's area.", "method": "r²SCAN, with plane waves and PAW, in a periodic cell of 16 atoms with no vacuum, and two boundaries in its 36 Å. The stacking defines the structure, so none was searched for. The atoms and the cell relaxed along the normal, keeping the threefold symmetry. The plane waves faded out smoothly about a cutoff of 570 eV, with Gaussian smearing of 0.2 eV, and energies are taken to zero width. It was relaxed on 22×22×2 k-points, and its energy is on 41×41×3. The DFT code's search for lower electronic states ran on each final structure, on the coarser mesh, and included magnetic ones. PBEsol, RPBE and LDA repeated it as single points on r²SCAN's structures, at 330, 330 and 330 eV. The structures were scaled by 0.996 for PBEsol, 1.011 for RPBE and 0.991 for LDA, which brings the pure host to that functional's own volume. There is no spin–orbit coupling, and no vibration or temperature. Neighbours are listed out to 3.32 Å, or to 1.22 times the nearest one's distance if that is more.", "known_errors": "Against measured intrinsic faults in eight fcc metals, three of them from compilations, the median error was 7% (11 mJ/m²) in r²SCAN, 9% in PBEsol and 21% in RPBE. Other stackings weren't checked, nor any hcp metal but Co. Cells half as long again moved 14 faults' energies by 1.2 mJ/m² (0.5%) on average, and at most by 9 (2.5%). A metal's expansion is an estimate, corrected by the finer mesh's stress and a guessed stiffness, and can differ by 0.05 Å from its relaxed structure's.", "fault_energy_mJ_per_m2": {"r2SCAN": 203, "PBEsol": 181, "RPBE": 167, "LDA": 187}, "agreement": "The methods agree on the sign. They span 36, or 20% of their mean size.", "at_the_fault_r2SCAN": {"energy_for_each_cell_of_the_plane_meV": 81.2, "area_of_that_cell_ang2": 6.4, "on_the_coarser_mesh_mJ_per_m2": 197, "expansion_along_the_normal_ang": 0.0, "before_relaxing_mJ_per_m2": 208, "layers_by_cubic_or_hexagonal_stacking": "cccchccccccchccc", "nearest_inequivalent_atoms": [{"element": "Ir", "height_ang": -4.44, "stacking": "cubic", "neighbours_ang": "3 Ir at 2.710, 9 Ir at 2.720", "bader_charge_e": 0.0}, {"element": "Ir", "height_ang": -2.23, "stacking": "cubic", "neighbours_ang": "3 Ir at 2.710, 6 Ir at 2.719, 3 Ir at 2.727", "bader_charge_e": 0.01}, {"element": "Ir", "height_ang": 0.0, "stacking": "hexagonal", "neighbours_ang": "6 Ir at 2.719, 6 Ir at 2.727", "bader_charge_e": -0.02}]}, "perfect_crystal_r2SCAN": {"space_group": "Fm-3m (225)", "unstrained_cell_to_which_the_indices_refer": {"a_ang": 3.845, "b_ang": 3.845, "c_ang": 3.845, "alpha": 90.0, "beta": 90.0, "gamma": 90.0}, "bulk_modulus_at_fixed_shape_and_sites_GPa": 377, "atoms": [{"element": "Ir", "neighbours_ang": "12 Ir at 2.719", "bader_charge_e": 0.0}]}, "structure_r2SCAN": {"space_group": "P6_3/mmc (194)", "cell_ang": [[2.719, 0.0, 0.0], [1.359, 2.355, 0.0], [0.0, 0.0, 35.528]], "atoms_ang": ["Ir 0.000 0.000 -0.003", "Ir 2.719 1.570 2.217", "Ir 1.359 0.785 4.440", "Ir 0.000 0.000 6.649", "Ir 2.719 1.570 8.878", "Ir 0.000 0.000 11.108", "Ir 1.359 0.785 13.317", "Ir 2.719 1.570 15.540", "Ir 0.000 0.000 17.760", "Ir 1.359 0.785 19.981", "Ir 2.719 1.570 22.204", "Ir 0.000 0.000 24.413", "Ir 1.359 0.785 26.642", "Ir 0.000 0.000 28.872", "Ir 2.719 1.570 31.081", "Ir 1.359 0.785 33.304"]}, "run_times": ["r²SCAN relaxation of the perfect crystal, in the DFT code (1 atoms): 14 s on 8 vCPUs (AMD EPYC).", "r²SCAN relaxation of a fault, with single points of it and of the perfect crystal, in the DFT code, in which at least one calculation stopped for want of memory (16 atoms): 831 s on 16 vCPUs (AMD EPYC).", "PBEsol search for the perfect crystal's volume, in the DFT code (1 atoms): 5 s on 8 vCPUs (AMD EPYC).", "PBEsol single points on r²SCAN's structures, in the DFT code (16 atoms): 169 s on 32 vCPUs (AMD EPYC).", "RPBE search for the perfect crystal's volume, in the DFT code (1 atoms): 4 s on 8 vCPUs (AMD EPYC).", "RPBE single points on r²SCAN's structures, in the DFT code (16 atoms): 202 s on 32 vCPUs (AMD EPYC).", "LDA search for the perfect crystal's volume, in the DFT code (1 atoms): 4 s on 8 vCPUs (AMD EPYC).", "LDA single points on r²SCAN's structures, in the DFT code (16 atoms): 174 s on 32 vCPUs (AMD EPYC)."]}